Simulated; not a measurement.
{"formula": "Na3NpV2S6", "space_group": "C2/m", "property": "Mössbauer parameters", "of": {"nucleus": "237Np"}, "method": {"name": "r²SCAN", "program": "dft", "known_error": "In our tests its isomer shifts missed 6 measured ones by 6 mm/s on average, of a range of 92."}, "notes": ["The parameters are for atoms at rest. They are calculated with harder PAW data than usual. Velocities are for the γ ray of 59.54 keV. The coupling is eQVzz, for the ground level's tabulated quadrupole moment Q of +3886 mb (Stone, IAEA, INDC(NDS)-0833, 2021).", "The isomer shift is against NpAl₂, from the density at the nucleus by a straight line that is fitted to the measured shifts of 6 sites. So few sites, of which only one is in a metal, make the known error itself unsure. The one of Np(VI) was missed by 16 mm/s when it was left out of the fit. We haven't compared this nucleus's calculated couplings with measured ones.", "Spin–orbit coupling is left out, which can move the gradients at and beside Np. In our tests it moved some heavy elements' by next to nothing, and Bi's in Bi₂Se₃ by over half.", "The gradients are those of the magnetic state, whose order, uneven filling of the orbitals or slight distortion can give a site a gradient or an asymmetry that the structure's symmetry forbids.", "The remaining notes are on the crystal's structure and ground state.", "A partly filled 5f shell has several states in r²SCAN, and a calculation can end in one that is up to 0.1 eV per atom above the lowest, with another gap and another ranking of the magnetic orders.", "The ground state's moments on neptunium are the spins alone, without the orbital moments that spin–orbit coupling brings. The real moments on neptunium, and their order, may be quite different, or they may vanish.", "r²SCAN puts the filled 5f levels of neptunium too high and the empty ones too low, so the real gap may be much wider than r²SCAN's.", "r²SCAN can choose the wrong magnetic order, or give one to a crystal that really has none."], "caution": "The crystal's structure or ground state is in some doubt; see the notes after the results.", "structure": {"cell": {"a": 6.403, "b": 11.21, "c": 6.959, "beta": 108.06}, "sites": [["Na", "2a", 0, 0, 0], ["Na", "4g", 0, 0.3372, 0], ["Np", "2d", 0, 0.5, 0.5], ["V", "4h", 0, 0.1716, 0.5], ["S", "4i", 0.2161, 0, 0.7119], ["S", "8j", 0.2502, 0.3237, 0.7165]], "relaxed_in": "r²SCAN", "starting_structure": "a calculated one from the Alexandria database"}, "values": {"sites": {"Np": {"isomer_shift_mm_per_s": -2, "quadrupole_coupling_mm_per_s": null}}}, "ground_state": {"method": "r²SCAN", "program": "dft", "energy_above_hull_meV_per_atom": 0, "magnetic_order": "ferromagnetic"}, "notes_on_the_results": {"notes": ["At Np the calculation gives a quadrupole coupling eQVzz of −6.21 mm/s, from Vzz = −3.17 at 18° to its shortest bond (to S) and η = 0.82, with Vzz in 10²¹ V/m².", "No quadrupole coupling is given as a value, since the f shell may be partly filled, and this calculation can't be relied on for which of its orbitals are filled.", "No hyperfine field is given, since at Np it usually comes mostly from the 5f electrons' orbital moment, which needs spin–orbit coupling.", "The remaining notes are on the crystal's structure and ground state.", "A distortion to a lower symmetry shifts atoms by up to 0.10 Å, which is averaged out in the structure that is given."]}, "run_times": {"this_property": ["r²SCAN single point with electric field gradients (48 atoms, 128 k-points, spin-polarised, 800 eV cutoff): 8.7 min on 32 vCPUs (Intel Xeon)."]}}